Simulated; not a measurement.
{"film": "amorphous InGaZnO₄ of low density (5.53 g/cm³)", "defect": "two H in an oxygen vacancy", "method": "Plane-wave PAW DFT in VASP 6.6.1, with the potentials In_d, Ga_d_GW, Zn, O and H, at 450 eV, in a periodic amorphous cell of about 72 metal atoms, made self-consistent at the one k-point (¼, ¼, ¼). Each run begins with a rough one in PBEsol, which in a charged cell gives a BRMIX warning, as it starts from neutral atoms. Every run is a single point at a structure that r²SCAN relaxed in our DFT code, in a cell that a learned potential had quenched. A defect's structure is a minimum from a search about one site. It needn't be the lowest there, nor its charge the stable one. The cell has one defect for about 100 O, and a uniform background cancels any charge. Its O are matched to the perfect film's by the least movement, which also names any vacant site, and a distance from the defect is from the nearest of that site and its H. r²SCAN and LAK are meta-GGAs, and HSE06 is a screened hybrid. A hyperfine coupling, as ESR or ENDOR sees it, is between the cell's one unpaired electron and a nucleus, with the atoms at rest, scalar relativity and no spin–orbit coupling. It has an isotropic (Fermi contact) part and a dipolar one, and its principal values include both. The core's polarisation is included for O, and left out for the metals. The nuclear g-factors are 5.586 for ¹H, −0.758 for ¹⁷O, 1.231 for ¹¹⁵In, 1.344 for ⁶⁹Ga and 0.350 for ⁶⁷Zn, from PySCF's table. An atom's spin is that within its own sphere, so the atoms' spins add up to less than one, and H's small sphere holds only about 37% of a neutral H atom's. The spread is the share of the atoms over which the spin lies, by the participation ratio of their spins' sizes. The pattern's standard deviation is that in field of all the ESR lines together, resolved splittings included, from the couplings of all the cell's In, Ga and H, taken as those isotopes, over all directions, at a g of 2 and in a much greater field. It isn't one line's width, and where one nucleus gives most of it, ESR may see separate lines. In, Ga and Zn count as bonded to O within 2.65, 2.35 and 2.5 Å, and to H within 2.45, 2.2 and 2.25, and H to O within 1.3.", "film's_making": "The film is modelled by 8 cubic, periodic and stoichiometric cells of 168 atoms, with no surface and no hydrogen of their own. A learned potential cooled each from a melt, at 10 K/ps from 1,900 to 700 K, in a swollen box that it then released, which left it less dense, with wider voids. r²SCAN relaxed the cells to zero pressure, though a cube keeps a shear stress of about 1 GPa, and aged them: it put a vacancy (neutral, and +2) or a proton at each O, or a hydride beside each metal atom, relaxed, undid that and relaxed again, and kept any form that was over 0.04 eV lower with no O–O or metal–metal bond. A wider search can still find lower ones. A sputtered or ALD film isn't made so, and its structure may differ.", "known_errors": "Such a form is almost never the stable one, and many sites have none. Of about 2,100, 99% lay over the mean of the two neighbouring charges in HSE06, and a neutral H atom by 1.7 to 3.2 eV. In eight small radicals in r²SCAN, each element's largest principal values were on average within 3% of those of PySCF with all electrons. In another, whose spin lies in a p orbital of O, r²SCAN's isotropic part there was 50% too large, and HSE06's 4%. At a Zn with spin in its d shell, the core's term that is left out can exceed the isotropic coupling. In six defects' cells in r²SCAN, four k-points moved the largest isotropic coupling by at most 3%, though in three the gap closed, so a larger cell, which wasn't tried, might not hold the electron so. LAK's and HSE06's values are at r²SCAN's structure, and would differ at their own. No second code has repeated a film.", "lab_check": "Against the largest principal values at ten nuclei, of interstitial Zn in ZnSe, H in CaF₂, muonium in MgO and the radicals ZnH, GaO and InO, HSE06's median miss was 5%, with eight within 30%, which passes our bars of 15% and three quarters. r²SCAN's was 5%, and LAK's 6%. But the only Ga and In among them, in GaO and InO, were 46 and 68% too small in HSE06, 30 and 44% in r²SCAN, and 10 and 12% in LAK. We found no measured coupling of a vacancy, or in a film.", "series": "Hyperfine couplings: pairs of H in oxygen vacancies in amorphous InGaZnO₄ of low density (5.53 g/cm³)", "cell": {"name": "cell 3, site 116", "atoms_with_no_defect": "In24 Ga24 Zn24 O96", "side_Å": 13.13, "film's_density_g/cm³": 5.53}, "charge": "+1", "hydrogen_is": "two H on metals", "metals_about_the_vacant_site_in_the_perfect_film": "GaZn2", "about_this_form": ["This form is a minimum in r²SCAN, but not in HSE06. Relaxing it in HSE06 in our DFT code led to another structure, with a move of 1.9 Å and a formation energy about 1.8 eV lower, whose highest electron lies in the conduction band. All values here, HSE06's included, are at r²SCAN's structure."], "electrons": "one fewer than O²⁻, OH⁻, H⁻ and H₂ need, as with a neutral H atom or a hole on O", "energy_over_the_mean_of_the_two_neighbouring_charges'_forms_in_HSE06_in_dft,_which_is_positive_if_this_form_is_never_the_stable_one_eV": 2.49, "spin's_spread": {"r²SCAN": 0.076, "LAK": 0.076, "HSE06": 0.057}, "atom_with_the_most_spin_in_its_sphere": {"r²SCAN": "O 97", "LAK": "O 97", "HSE06": "H 167"}, "nuclei,_which_are_any_H_and_the_atoms_with_the_most_spin_or_contact_density": [{"nucleus": "¹H of atom 167", "neighbours_(and_how_many_O_each_metal_has)": "Zn at 1.75 Å (2 O), Zn at 1.77 Å (3 O); nearest O at 2.61 and 2.91 Å", "spin_in_s,_p_and_d": {"r²SCAN": "0.113 0.000 0.000", "LAK": "0.112 0.000 0.000", "HSE06": "0.154 0.000 0.000"}, "isotropic_coupling_MHz": {"HSE06": 580}, "principal_values_MHz": {"HSE06": [579, 580, 582]}}, {"nucleus": "¹H of atom 168", "neighbours_(and_how_many_O_each_metal_has)": "Zn at 1.68 Å (2 O), Ga at 1.73 Å (3 O); nearest O at 2.58 and 2.59 Å", "spin_in_s,_p_and_d": {"r²SCAN": "0.066 0.001 0.000", "LAK": "0.066 0.000 0.000", "HSE06": "0.075 0.000 0.000"}, "isotropic_coupling_MHz": {"HSE06": 285}, "principal_values_MHz": {"HSE06": [282, 283, 289]}}, {"nucleus": "¹⁷O of atom 97", "neighbours_(and_how_many_O_each_metal_has)": "Ga at 1.85 Å (4 O), Zn at 1.90 Å (5 O), Zn at 1.92 Å (3 O)", "from_the_defect_Å": 2.61, "in_the_perfect_film": "Zn at 1.84 Å (3 O), Ga at 1.85 Å (4 O), Zn at 1.91 Å (5 O)", "moved_from_there_Å": 0.26, "spin_in_s,_p_and_d": {"r²SCAN": "0.003 0.123 0.000", "LAK": "0.003 0.126 0.000", "HSE06": "0.004 0.137 0.000"}, "isotropic_coupling_MHz": {"HSE06": -19.3}, "principal_values_MHz": {"HSE06": [7.0, 7.2, -72.0]}}, {"nucleus": "¹⁷O of atom 166", "neighbours_(and_how_many_O_each_metal_has)": "Ga at 1.83 Å (4 O), Zn at 1.91 Å (3 O), Zn at 1.91 Å (4 O)", "from_the_defect_Å": 2.93, "in_the_perfect_film": "Zn at 1.81 Å (3 O), Ga at 1.82 Å (4 O), Zn at 1.95 Å (4 O)", "moved_from_there_Å": 0.31, "spin_in_s,_p_and_d": {"r²SCAN": "0.001 0.067 0.000", "LAK": "0.002 0.069 0.000", "HSE06": "0.001 0.059 0.000"}, "isotropic_coupling_MHz": {"HSE06": -4.8}, "principal_values_MHz": {"HSE06": [6.6, 6.8, -27.8]}}, {"nucleus": "⁶⁷Zn of atom 60", "neighbours": "O at 1.89 and 1.93 Å; H at 1.68 and 1.75 Å; nearest metal Ga at 3.15 Å", "from_the_defect_Å": 1.68, "in_the_perfect_film": "O at 1.87, 1.88 and 1.93 Å; nearest metal Ga at 3.03 Å", "moved_from_there_Å": 0.3, "spin_in_s,_p_and_d": {"r²SCAN": "-0.011 0.010 0.054", "LAK": "-0.012 0.007 0.057", "HSE06": "-0.014 0.013 0.052"}, "isotropic_coupling_MHz": {"HSE06": -65.1}, "principal_values_MHz": {"HSE06": [-52.3, -63.3, -79.6]}}, {"nucleus": "⁶⁷Zn of atom 55", "neighbours": "O at 1.91, 1.92 and 2.01 Å; H at 1.77 Å; nearest metal Zn at 3.13 Å", "from_the_defect_Å": 1.77, "in_the_perfect_film": "O at 1.81, 1.84 and 2.04 Å; nearest metal Zn at 2.99 Å", "moved_from_there_Å": 1.48, "spin_in_s,_p_and_d": {"r²SCAN": "-0.007 0.011 0.048", "LAK": "-0.007 0.010 0.050", "HSE06": "-0.009 0.015 0.045"}, "isotropic_coupling_MHz": {"HSE06": -44.0}, "principal_values_MHz": {"HSE06": [-29.9, -46.0, -56.1]}}, {"nucleus": "⁶⁹Ga of atom 45", "neighbours": "O at 1.81, 1.82 and 1.83 Å; H at 1.73 Å; nearest metal Zn at 3.15 Å", "from_the_defect_Å": 1.73, "in_the_perfect_film": "O at 1.83, 1.83, 1.85 and 1.85 Å; nearest metal Zn at 3.03 Å", "moved_from_there_Å": 0.4, "spin_in_s,_p_and_d": {"r²SCAN": "-0.002 0.010 0.011", "LAK": "-0.002 0.009 0.011", "HSE06": "-0.002 0.014 0.012"}, "isotropic_coupling_MHz": {"HSE06": -49.1}, "principal_values_MHz": {"HSE06": [-19.6, -63.4, -64.3]}}, {"nucleus": "⁶⁹Ga of atom 33", "neighbours": "O at 1.85, 1.87, 1.87 and 1.88 Å; nearest metal In at 2.93 Å", "from_the_defect_Å": 3.9, "in_the_perfect_film": "O at 1.83, 1.85, 1.88 and 1.93 Å; nearest metal In at 2.96 Å", "moved_from_there_Å": 0.23, "spin_in_s,_p_and_d": {"r²SCAN": "-0.001 -0.002 0.002", "LAK": "-0.002 -0.002 0.002", "HSE06": "-0.001 -0.002 0.002"}, "isotropic_coupling_MHz": {"HSE06": -27.0}, "principal_values_MHz": {"HSE06": [-25.3, -27.6, -28.0]}}], "ESR_pattern's_standard_deviation_mT": {"whole": {"r²SCAN": 10.0, "LAK": 9.9, "HSE06": 12.4}, "without_the_nucleus_that_adds_most": {"r²SCAN": 6.3, "LAK": 6.4, "HSE06": 6.7}}, "run_times": ["r²SCAN single point with spin, and hyperfine couplings, in VASP (169 atoms): 1,659 s on 16 vCPUs (Intel Xeon).", "LAK single point with spin, and hyperfine couplings, in VASP (169 atoms): 1,901 s on 16 vCPUs (Intel Xeon).", "HSE06 single point with spin, and hyperfine couplings, in VASP (169 atoms): 4,714 s on 32 vCPUs (Intel Xeon)."]}